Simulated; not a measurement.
{"formula": "KEuP3O9", "space_group": "P-6c2", "property": "Mössbauer parameters", "of": {"nucleus": "151Eu"}, "method": {"name": "r²SCAN", "program": "dft", "known_error": "In our tests its isomer shifts missed 26 measured ones by 1.3 mm/s on average, of a range of 14."}, "notes": ["The parameters are for atoms at rest. Velocities are for the γ ray of 21.54 keV. The coupling is eQVzz, for the ground level's tabulated quadrupole moment Q of +903 mb (Stone, IAEA, INDC(NDS)-0833, 2021).", "The isomer shift is against EuF₃, from the density at the nucleus by a straight line that is fitted to the measured shifts of 26 sites. It spreads the shifts of Eu(II) about half as widely again as they are measured. For Eu(III) it has held only in oxides and a fluoride. Beside Cl and Br, r²SCAN left that ion partly divalent, and its shift 4 mm/s too low. We haven't compared this nucleus's calculated couplings with measured ones.", "Spin–orbit coupling is left out, which can move the gradients at and beside Eu. In our tests it moved some heavy elements' by next to nothing, and Bi's in Bi₂Se₃ by over half.", "The gradients are those of the magnetic state, whose order, uneven filling of the orbitals or slight distortion can give a site a gradient or an asymmetry that the structure's symmetry forbids.", "The line was fitted to shifts from −13.6 to +0.8 mm/s, so one outside that range may be further off.", "The remaining notes are on the crystal's structure and ground state.", "r²SCAN can make the volume of a compound of divalent Eu 5% too small.", "r²SCAN puts europium's filled 4f states too high, so the real gap may be much wider than r²SCAN's.", "r²SCAN can choose the wrong magnetic order, or give one to a crystal that really has none."], "caution": "The crystal's structure or ground state is in some doubt; see the notes after the results.", "structure": {"cell": {"a": 6.933, "c": 10.7}, "sites": [["K", "2a", 0, 0, 0], ["Eu", "2c", "1/3", "2/3", 0], ["P", "6k", 0.4304, 0.0746, 0.25], ["O", "6k", 0.449, 0.3142, 0.25], ["O", "12l", 0.0401, 0.3649, 0.1306]], "relaxed_in": "r²SCAN", "starting_structure": "a guess, made by putting other elements into another crystal's structure, and relaxing or resizing it with learned potentials"}, "values": {"sites": {"Eu": {"isomer_shift_mm_per_s": -14.6, "quadrupole_coupling_mm_per_s": 0.56, "Vzz_1e21_V_per_m2": 0.44, "asymmetry": 0, "Vzz_axis": "along c"}}}, "ground_state": {"method": "r²SCAN", "program": "dft", "energy_above_hull_meV_per_atom": 38, "magnetic_order": "ferromagnetic", "kind_of_order_is_decided_in_this_method": false}, "notes_on_the_results": {"notes": ["No hyperfine field is given, since in our tests at Eu and Gd its contact part was 3 to 8 times the whole measured field.", "The remaining notes are on the crystal's structure and ground state.", "Going by its formulas, the lowest mixture of competing phases holds more trivalent Eu than the crystal does. r²SCAN binds that ion too weakly, and so puts the crystal too low against that mixture.", "The magnetic order is undecided, since the lowest states are too close to rank with confidence.", "The gap depends on the order: in r²SCAN and on the same k-points, another state, with opposed spins and no net moment, has a gap that is 0.07 eV wider."]}, "run_times": {"this_property": ["r²SCAN single point with electric field gradients (28 atoms, 108 k-points, spin-polarised): 29 s on 16 vCPUs (AMD EPYC)."]}}